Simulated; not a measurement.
{"formula": "SrAg2GeF8", "space_group": "P2/m", "property": "electric field gradients and quadrupole couplings", "method": {"name": "r²SCAN", "program": "dft", "known_error": "In our tests on 74 crystals, 83 quadrupole couplings of various elements lay typically 10% from the measured ones, and within 25% four times in five, though small ones can be far off."}, "notes": ["The gradients are for atoms at rest. Vzz is the tensor's principal value of largest size. A coupling is the size of eQVzz/h, for the isotope's tabulated quadrupole moment Q (Stone, IAEA, INDC(NDS)-0833, 2021). A site's number counts its element's sites in the structure's order.", "The remaining notes are on the crystal's structure and ground state.", "r²SCAN puts Cu's and Ag's filled d levels too high, so such a compound's gap is typically 1 to 2 eV too narrow, and can close."], "caution": "Some of these results are doubtful; see the notes after them.", "structure": {"cell": {"a": 4.37, "b": 7.218, "c": 5.602, "beta": 96.47}, "sites": [["Ag", "2i", 0, 0.2575, 0], ["Sr", "1g", 0.5, 0, 0.5], ["Ge", "1h", 0.5, 0.5, 0.5], ["F", "2m", -0.0013, 0, 0.2587], ["F", "2n", 0.1477, 0.5, 0.3045], ["F", "4o", 0.3754, 0.3146, 0.6866]], "relaxed_in": "r²SCAN", "starting_structure": "a calculated one from the Alexandria database"}, "values": {"sites": {"Ag": {"Vzz_1e21_V_per_m2": 11.0, "asymmetry": 0.02}, "Sr": {"Vzz_1e21_V_per_m2": -7.9, "asymmetry": 0.85, "isotope": "87Sr", "quadrupole_coupling_size_MHz": 58.3, "highest_NQR_line_MHz": 9.12}, "Ge": {"Vzz_1e21_V_per_m2": 3.65, "asymmetry": 0.87, "Vzz_axis": "at 77° to its shortest bond (to F)", "isotope": "73Ge", "quadrupole_coupling_size_MHz": 17.3, "highest_NQR_line_MHz": 2.7}, "F1": {"Vzz_1e21_V_per_m2": 1.93, "asymmetry": 0.56}, "F2": {"Vzz_1e21_V_per_m2": 14.4, "asymmetry": 0.17}, "F3": {"Vzz_1e21_V_per_m2": 13.1, "asymmetry": 0.2}}}, "ground_state": {"method": "r²SCAN", "program": "dft", "energy_above_hull_meV_per_atom": 69, "magnetic_order": "none"}, "notes_on_the_results": {"notes": ["By Löwdin's projections, Ge's p orbital along the axis of Vzz holds 0.45 electrons, and the two across it 0.47 each on average. These counts move charge from anions to cations, so they compare only between sites with like neighbours, and to about 0.03 electron. In our tests an imbalance of under 0.2 electron followed the gradient poorly.", "Where the asymmetry is near 1, Vzz's sign and axis say little."]}, "run_times": {"this_property": ["r²SCAN single point with electric field gradients (12 atoms, 224 k-points): 17 s on 4 vCPUs (AMD EPYC).", "r²SCAN single point (12 atoms, 224 k-points): 20 s on 4 vCPUs (AMD EPYC).", "Together these used 2.5 vCPU-minutes."]}}